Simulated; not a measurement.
{"formula": "Bi2Fe4O9", "space_group": "Pbam", "property": "the band gap in the modified Becke–Johnson potential, a semilocal stand-in for a hybrid", "method": {"name": "the mBJ potential, starting from the crystal as relaxed in r²SCAN+U (U = 2.5 eV on Fe)", "program": "VASP 6.6.1", "run_in": "mBJ", "in_general": "Tran and Blaha's potential (2009) is made for gaps. It is self-consistent on the ground state's structure and magnetic order, without spin–orbit coupling. In our tests against measured gaps, it erred by 0.2 eV without bias for 29 common s–p semiconductors, where r²SCAN was 0.55 too low. mBJ averaged 0.7 too low for wide-gap insulators, 0.4 for empty d shells and 1.3 for copper(I). Open d shells can be far off. VASP gives the potential and its levels, and our own scripts find the band edges.", "caveats": ["The authors of mBJ fitted its two parameters to the measured band gaps of 23 solids, and this crystal may have been among them."]}, "values": {"band_gap_in_mBJ_in_eV": 2.52, "excess_of_the_least_direct_gap_over_the_band_gap_in_mBJ_in_eV": 0.02}, "structure": {"cell": {"a": 8.036, "b": 8.462, "c": 6.036}, "sites": [["Bi", "4g", 0.1796, 0.3245, 0], ["Fe", "4e", 0, 0, 0.2592], ["Fe", "4h", 0.1474, 0.6638, 0.5], ["O", "2d", 0, 0.5, 0.5], ["O", "4g", 0.1503, 0.0692, 0], ["O", "4h", 0.134, 0.0931, 0.5], ["O", "8i", 0.1304, 0.7938, 0.2415]], "relaxed_in": "r²SCAN+U (U = 2.5 eV on Fe)", "starting_structure": "a measured one from the Crystallography Open Database"}, "notes_on_the_results": {"notes": ["Band gap in mBJ, by VASP, on the structure and in the magnetic order that r²SCAN+U gave: 2.52 eV, indirect. The least direct gap is 2.55 eV. That is in the zone of the magnetic cell, which is twice as large as the crystal's primitive cell and folds its bands.", "The potential's strength c, which follows from the cell's mean of |∇ρ|/ρ, is 1.40. Becke and Johnson's own potential has c = 1.", "Band gap in r²SCAN+U itself, by our DFT code in the ground state: 2.60 eV, indirect.", "Moments within atomic spheres in mBJ: Fe 3.72 to 3.98 μB (r²SCAN+U has 3.68 to 3.95), O 0.00 to 0.22 μB (r²SCAN+U has 0.00 to 0.18)."]}, "run_times": {"this_calculation": ["VASP, mBJ ground state and band-edge search, including its r²SCAN start (60 atoms, 16 k-points, spin-polarised): 2.5 h on 60 vCPUs (Intel Xeon)."]}}